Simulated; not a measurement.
{"formula": "SrCu2P2", "space_group": "P4/nmm", "property": "relaxed structure and formation energy", "method": {"name": "r²SCAN", "program": "dft", "known_error": "On compounds other than oxides and halides in our tests, it missed measured formation enthalpies by 0.06 eV per atom and volumes by 1.6% on average. Its competing phases and elements may have used any of our builds. Put on one zero, their energies agreed within 0.13 meV per atom in nine of ten, but about one magnetic run in fifty ended in another state."}, "notes": ["A learned potential took the relaxation's first steps, and DFT finished it. No distortion of lower symmetry was looked for, except any that an order of spins or orbitals brings, so the crystal may be unstable against one.", "The hull is built from a list of measured and predicted phases of these elements, in the same method. Most of those were relaxed by a learned potential and then loosely by DFT, which in a few left the potential's cell as it was.", "In our tests the cohesive energies of 22 transition metals missed by 0.4 eV per atom on average, and a compound carries its elements' errors in proportion.", "The states at the Fermi level are averaged over about 0.1 eV.", "A label such as Cu1 counts that element's sites, in the structure's order.", "The formation energy is relative to fcc Sr (ferromagnetic in r²SCAN, unlike the real metal; the moments lower that metal by about 8 meV per Sr atom), fcc Cu and black P (measured enthalpies usually start from red P or else from white P, which lies higher)."], "values": {"formation_energy_eV_per_atom": -0.627, "energy_above_hull_meV_per_atom": 36, "cohesive_energy_eV_per_atom": 3.9, "band_gap_eV": 0.0, "states_at_fermi_level_per_eV_per_atom": 0.34, "unenhanced_sommerfeld_coefficient_mJ_per_K2_per_mol_of_atoms": 0.8, "density_g_per_cm3": 5.47, "volume_Å3_per_atom": 16.8, "magnetic_order": "none", "dimensions_of_bonding": 3, "is_polar": false, "nearest_neighbours_Å": {"Cu–P": 2.39, "Sr–P": 3.16}, "neighbours": {"Sr": "8 P (4 at 3.16 and 4 at 3.20 Å) and 8 Cu (4 at 3.19 and 4 at 3.21 Å) [1 more P at 3.68 Å]", "Cu1": "4 P at 2.44 Å and 4 Cu at 2.95 Å [CuP₄ tetrahedron, angles 106 to 117°]", "Cu2": "5 P (4 at 2.39 and 1 at 2.40 Å) [distorted CuP₅ square pyramid]", "P1": "4 Cu at 2.39 Å and 4 Sr at 3.20 Å", "P2": "5 Cu (1 at 2.40 and 4 at 2.44 Å) and 4 Sr at 3.16 Å"}, "lowest_mixture_of_other_formulas": [{"formula": "Sr2Cu3P4", "space_group": "Ibam", "share_of_atoms": 0.6, "formation_energy_eV_per_atom": -0.734, "structure_is_by_analogy": true}, {"formula": "SrCu3P2", "space_group": "C2/m", "share_of_atoms": 0.4, "formation_energy_eV_per_atom": -0.556, "structure_is_from": "Alexandria"}], "energy_above_that_mixture_meV_per_atom": 36}, "structure": {"origin_choice": 2, "cell": {"a": 4.167, "c": 9.672}, "sites": [["Sr", "2c", 0.25, 0.25, 0.2492], ["Cu", "2a", 0.75, 0.25, 0], ["Cu", "2c", 0.25, 0.25, 0.6202], ["P", "2b", 0.75, 0.25, 0.5], ["P", "2c", 0.25, 0.25, 0.8686]], "relaxed_in": "r²SCAN", "before_relaxation": {"source": "a calculated one from the Alexandria database", "space_group": "P4/nmm", "origin_choice": 2, "cell": {"a": 4.191, "c": 9.726}, "sites": [["Sr", "2c", 0.25, 0.25, 0.2499], ["Cu", "2a", 0.75, 0.25, 0], ["Cu", "2c", 0.25, 0.25, 0.6211], ["P", "2b", 0.75, 0.25, 0.5], ["P", "2c", 0.25, 0.25, 0.869]]}}, "notes_on_the_results": {"notes": ["Through its 8 P, Sr shares faces with 4 Sr and 5 Cu, edges with 4 Sr and 4 Cu, and corners with 4 Sr and 12 Cu. Through its 4 P, Cu1 shares edges with 4 Sr and 4 Cu, and corners with 8 Sr and 8 Cu (Cu–P–Cu 117 to 121°). Through its 5 P, Cu2 shares faces with 5 Sr, edges with 4 Cu, and corners with 4 Sr and 8 Cu (Cu–P–Cu 121 to 122°).", "Another structure of this formula, one built by analogy with a form of SrCu₂As₂, in space group I4/mmm, lies 13 meV per atom below the crystal. That structure has a formation energy of −0.640 eV per atom and 16.6 Å³ per atom, and is listed with 5 atoms in its primitive cell. On its own mesh of k-points, that structure's gap is zero in r²SCAN.", "The relaxed crystal is itself among the listed phases, one built by analogy with a form of SrCu₂Sb₂.", "No lower state came from starting with parallel spins."]}, "run_times": {"relaxation_and_ground_state": ["The learned potential PET-MAD, first guess at the structure, which DFT may not use (10 atoms): 11 s on 4 vCPUs (AMD EPYC).", "r²SCAN single point, 5 runs (10 atoms): from 8 s (196 k-points, light settings) to 17 s (576 k-points) on 4 vCPUs, summing to 61 s.", "r²SCAN relaxation (10 atoms, 256 k-points, 5 steps): 8 s on 16 vCPUs (AMD EPYC).", "r²SCAN single point with band energies (10 atoms, 256 k-points, bands at 144 k-points): 9 s on 16 vCPUs (AMD EPYC).", "Together these used 9.3 vCPU-minutes."]}}